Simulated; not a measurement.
{"formula": "Ba2BiInSe5", "space_group": "Cmc2_1", "property": "an insulator's gap by self-consistent GW, the same whatever the starting functional", "method": {"name": "QSGW, starting from the crystal as relaxed in r²SCAN+rVV10", "program": "VASP 6.6.1; our DFT code", "as_run": ["QSGW, by VASP on top of our DFT code's G₀W₀, on the structure that r²SCAN+rVV10 relaxed in our DFT code, without spin–orbit coupling or phonons. Starting from HSE06, the levels and orbitals are iterated in both G and the screening."], "by_quantity": ["band gap, least direct gap: QSGW"], "in_general": "Quasiparticle self-consistent GW iterates the levels and orbitals until they reproduce themselves, so it doesn't depend on the starting functional. Its screening lacks the attraction between electrons and holes and is too weak, so its gaps were 0.55 eV wider than measured ones on average over 154 crystals (Großmann and colleagues, 2025). Spin–orbit coupling and phonons, which both narrow gaps, are left out. Our DFT code calculates the first step and VASP the further cycles. Our own scripts extrapolate the first step in plane waves and k-points, add the cycles' change, corrected for their coarse mesh, and interpolate onto denser bands."}, "notes": ["QSGW, by VASP on top of our DFT code's G₀W₀, on the structure that r²SCAN+rVV10 relaxed in our DFT code, without spin–orbit coupling or phonons. Starting from HSE06, the levels and orbitals are iterated in both G and the screening."], "values": {"band_gap_by_QSGW_in_eV": 2.41, "least_direct_gap_by_QSGW_in_eV": 2.74}, "structure": {"cell": {"a": 4.325, "b": 19.093, "c": 13.23}, "sites": [["Ba", "4a", 0, 0.1134, 0], ["Ba", "4a", 0, 0.129, 0.3735], ["Bi", "4a", 0, 0.2163, 0.6632], ["In", "4a", 0, 0.442, 0.2438], ["Se", "4a", 0, 0.045, 0.6322], ["Se", "4a", 0, 0.2847, 0.0177], ["Se", "4a", 0, 0.3125, 0.32], ["Se", "4a", 0, 0.3585, 0.6843], ["Se", "4a", 0, 0.4957, 0.914]], "relaxed_in": "r²SCAN+rVV10", "starting_structure": "a measured one from the Crystallography Open Database"}, "notes_on_the_results": {"notes": ["Band gap by QSGW: 2.41 eV, indirect, from a point near k = (0.26, 1, 0) to Γ. The least direct gap is 2.74 eV, at Γ. Here k is in the reciprocal axes of the conventional cell.", "Between the two edge states HSE06 gives a gap of 1.79 eV, one step of GW from it gives 2.22 and QSGW gives 2.41.", "Spin–orbit coupling narrows r²SCAN's gap by 0.10 eV, which isn't included."], "on_the_method": {"caveats": ["The numerical error is about ±0.10 eV, its largest part from the first step's extrapolations."], "uncertainty_of_the_calculation": {"band gap": "0.1 eV"}}}, "run_times": {"this_calculation": ["Our DFT code, G₀W₀@HSE06 quasiparticle energies with their ground state, 2 runs (18 atoms, 1,368 bands, 100 eV screening cutoff): 87 s (5 k-points) and 3.0 min (10 k-points) on 16 vCPUs (AMD EPYC).", "Our DFT code, G₀W₀@r²SCAN quasiparticle energies with their ground state, 2 runs (18 atoms, 3 k-points): 2.6 min (1,479 bands, 105 eV screening cutoff) and 2.8 min (1,368 bands, 100 eV screening cutoff) on 4 vCPUs.", "Our DFT code, G₀W₀@r²SCAN quasiparticle energies with their ground state (18 atoms, 3 k-points, 2,773 bands, 165 eV screening cutoff): 4.7 min on 16 vCPUs (Intel Xeon).", "Our DFT code, G₀W₀@r²SCAN quasiparticle energies with their ground state (18 atoms, 3 k-points, 5,344 bands, 260 eV screening cutoff): 3.9 min on 60 vCPUs (AMD EPYC).", "Our DFT code, r²SCAN+rVV10 single point with band energies (18 atoms, 20 k-points, bands at 3 k-points): 37 s on 4 vCPUs (Intel Xeon).", "Our DFT code, r²SCAN single point, 2 runs (18 atoms): 53 s (20 k-points) and 2.5 min (80 k-points) on 4 vCPUs (Intel Xeon).", "Our DFT code, r²SCAN single point with band energies (18 atoms, 20 k-points, bands at 48 k-points): 37 s on 16 vCPUs (AMD EPYC).", "Our DFT code, r²SCAN single point with band energies, 3 runs (18 atoms, 20 k-points): from 54 s (bands at 1 k-point) to 79 s (bands at 10 k-points) on 4 vCPUs (Intel Xeon), summing to 3.4 min.", "Our DFT code, r²SCAN+SOC single point with band energies (18 atoms, 20 k-points, with a search for the band edges over many further k-points): 2.0 min on 16 vCPUs (Intel Xeon)."]}}